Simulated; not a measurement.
{"capacitor": "A film of wurtzite GaN (0001), 8 cation planes thick, at the polar bulk's lattice, between Ti-ended TiC(111) electrodes", "model": "It's a periodic stack at 0 K, which starts as one domain with abrupt, coherent interfaces, though the search may move their outermost anions. One slab of the electrode joins the film's top to the next image's bottom, which shorts the capacitor. The cell's area is 8.8 Å², each plane has 1 of the film's cations, and the electrodes are strained onto it. Unless a change is named, the film starts stoichiometric, in whole bilayers. Polarisation is counted from the flat, layered form's, so it points to the metal-polar face.", "method": "Plane-wave PAW DFT in VASP 6.6.1 at 520 eV, with 16 irreducible k-points, Gaussian smearing of 0.15 eV and no spin. For each face the learned potential PET-MAD proposed structures, from a basin-hopping search of the registry and the outermost atoms' places, at one orientation of the electrode. The whole stack's atoms and its third cell vector were then relaxed in r²SCAN+rVV10, with PET-MAD proposing the steps. Every other method is a single point on that structure. A barrier is the distance from the Fermi level to the film's band edge, extrapolated to its outermost cations along the straight line of the electrostatic potential at its middle's atoms, whose slope is the field. In a polar (001) fluorite that line is fitted with a tail from each face, which falls to 31% a plane, so its field is the one that the middle would have without the faces' distortions. r²SCAN+rVV10's edges are those of a crystal that repeats the film's middle, on a Γ-centred mesh and without spin–orbit coupling. Each other method's edges are those, moved by its difference from r²SCAN+rVV10 in the bulk. r²SCAN+rVV10, PBEsol, LDA and RPBE, whose gaps are too small, are each self-consistent in the whole stack. The values with HSE06's edges keep r²SCAN+rVV10's potential and Fermi level in the stack. The polarisation is the Berry phase of the crystal that repeats the middle, and the displacement field adds the electrons' response to the film's field, by PBEsol's optical permittivity. A layer's offset is null where it lacks a fifth or more of the bulk's anions. A contact is a pair within 1.2 times the sum of its covalent radii, and isn't a bond where anions lie between two metals.", "known_errors": "These ideal interfaces miss our marks against measured ones, which are rough, oxidised and full of defects. Our 52 barriers with HSE06's edges are a mean of 0.6 eV (28%) off, counting three that we couldn't calculate as wholly wrong, and their changes between electrodes 0.47 eV (94%), with 71% of signs right. In GaN the Fermi level always came out too near the valence band, by up to 1.2 eV. In our own tests, HSE06 in the whole stack differed from its edges alone by a mean of 0.15 eV, and by up to 0.7 (25%). An electrode twice as thick moved two stacks' barriers by up to 0.07 eV (3%), and Quantum ESPRESSO matched VASP's PBEsol barriers to a mean of 0.01 eV (under 1%). The barriers' changes on switching also miss our mark. Eight are a mean of 0.7 eV (130%) from measured ones, which is worse than guessing no change. SrRuO₃'s screening length on BaTiO₃ is 2.1 and 3.4 times two measured ones. An electrode twice as thick moved two stacks' changes by 0.05 eV (14 and 10%). Faces of nearly the same energy can have very different barriers, and the search can miss a lower one. Between HfO₂, Hf₀.₅Zr₀.₅O₂ and ZrO₂ on one electrode, beyond the usual shift between those films, 30% of the barriers differed by over 0.25 eV (14% of their mean), and the worst by 2.5 eV, which can reverse the change on switching. So such a difference may come from the face that was found, and not from the film or electrode.", "numerical_checks": "The relaxation took 4 DFT points, and left a largest force of 0.027 eV/Å. A single point with spin ended with no moment over 0.05 µB. A finer k-mesh moves PBEsol's barriers by up to 0.011 eV (0.6% of its gap), and the voltage across the film from 0.797 to 0.786 V (by 1%).", "doubts": ["Some of these results are doubtful; see the notes after them."], "the_film's_bulk": {"lattice": "stress-free", "atoms_in_its_cell": 4, "that_cell's_r²SCAN+rVV10_edges_A": [3.181, 3.181, 5.181], "angles_deg": [90.0, 90.0, 120.0], "gaps_eV": {"r²SCAN+rVV10": 2.32, "PBEsol": 1.91, "LDA": 1.96, "RPBE": 2.01, "TASK": 3.0, "HSE06": 3.25}, "the_polar_phase's_r²SCAN+rVV10_polarisation_across_the_film_uC_per_cm2": 133.9, "its_PBEsol_optical_permittivity": 5.9}, "the_electrodes": {"crystal": "rock-salt TiC", "face": "Ti-ended TiC(111)", "r²SCAN+rVV10_bulk_a_b_c_A": [4.319, 4.319, 4.319], "principal_strains_to_fit_the_film_percent": [4.2, 4.2], "atomic_planes": 7, "atoms_in_its_first_plane": {"Ti": 1}}, "on_switching": {"about": "The downward state is the upward one inverted. Each polarity has its own lowest interfaces, so these include any change in their bonding or registry, which a real electrode may not follow. The effective screening length is ε₀ times the barrier's change over the displacement field's, and is negative where that bonding outweighs the imperfect screening.", "either_electrode": {"electron_barrier_with_the_polarisation_pointing_away_less_towards_it_eV": {"r²SCAN+rVV10": -0.94, "PBEsol": -0.8, "LDA": -0.79, "RPBE": -0.84, "the_methods_agree_in_sign": "yes", "PBEsol_on_a_finer_k-mesh": -0.79}, "r²SCAN+rVV10_effective_screening_length_A": -0.03}}, "polarised_upwards": {"outcome": "It stays polar, with 102% of the bulk's polarisation across its middle.", "between_the_outermost_cation_planes_A": 18.04, "barriers_at_the_bottom_and_top_eV": {"HSE06's edges on r²SCAN+rVV10's line-up": {"for_electrons": [0.38, 1.31], "for_holes": [2.87, 1.93]}, "r²SCAN+rVV10": {"for_electrons": [0.0, 0.94], "for_holes": [2.31, 1.37]}, "PBEsol": {"for_electrons": [-0.09, 0.7], "for_holes": [2.0, 1.2]}, "LDA": {"for_electrons": [-0.02, 0.77], "for_holes": [1.99, 1.19]}, "RPBE": {"for_electrons": [-0.06, 0.78], "for_holes": [2.07, 1.23]}, "PBEsol_on_a_finer_k-mesh": {"for_electrons": [-0.09, 0.69], "for_holes": [2.0, 1.21]}}, "upward_field_in_the_film_MV_per_cm": {"r²SCAN+rVV10": 5.2, "PBEsol": 4.4, "LDA": 4.4, "RPBE": 4.6}, "r²SCAN+rVV10_in_the_middle": {"upward_polarisation_of_its_structure_at_no_field_uC_per_cm2": 136.0, "upward_displacement_field_uC_per_cm2": 138.7, "strain_across_the_film_percent": -0.1}, "r²SCAN+rVV10_cation_planes_from_the_bottom": {"height_A": [0.0, 2.6, 5.19, 7.77, 10.36, 12.95, 15.57, 18.04], "cations'_offset_above_their_layer's_anions_A": [0.64, 0.65, 0.65, 0.65, 0.65, 0.65, 0.68, -0.99], "that_offset_in_the_bulk_A": [0.64, 0.64, 0.64, 0.64, 0.64, 0.64, 0.64, 0.64], "states_at_the_Fermi_level_per_eV_and_cation": [0.01, 0.00066, 0.00012, 2.7e-05, 0.00013, 0.00087, 0.0029, 0.0048], "cations'_mean_Bader_charge_e": [1.59, 1.61, 1.62, 1.62, 1.62, 1.62, 1.26, 0.88]}, "r²SCAN+rVV10_interfaces": {"bottom": {"outermost_cations_to_the_electrode's_first_plane_A": 2.66, "that_plane's_buckling_A": 0.0, "outermost_non-metals'_heights_beyond_those_cations_A": {"N": [0.64]}, "contacts_from_the_film_to_the_electrode": [{"pair": "N–Ti", "per_nm2": 11.4, "shortest_and_mean_A": [2.01, 2.01]}, {"pair": "Ga–Ti", "per_nm2": 34.2, "shortest_and_mean_A": [3.23, 3.23]}], "Bader_charge_of_the_electrode's_nearer_half_e_per_nm2": 5.57, "outermost_non-metals'_mean_Bader_charges_e": {"N": -1.66}, "search": "Of 192 structures relaxed on PET-MAD, no other was distinct and low enough to try in DFT."}, "top": {"outermost_cations_to_the_electrode's_first_plane_A": 2.41, "that_plane's_buckling_A": 0.0, "outermost_non-metals'_heights_beyond_those_cations_A": {"N": [0.99]}, "contacts_from_the_film_to_the_electrode": [{"pair": "N–Ti", "per_nm2": 34.2, "shortest_and_mean_A": [2.31, 2.32]}, {"pair": "Ga–Ti", "per_nm2": 34.2, "shortest_and_mean_A": [3.02, 3.03]}], "the_film_is_reconstructed_here": "Its last bilayer has flipped over, with N outside its cations, and its outermost cations lie up to 1.8 Å from the bulk's sites.", "Bader_charge_of_the_electrode's_nearer_half_e_per_nm2": 8.28, "outermost_non-metals'_mean_Bader_charges_e": {"N": -1.71}, "search": "Of 192 structures relaxed on PET-MAD, no other was distinct and low enough to try in DFT."}}, "r²SCAN+rVV10_structure": {"formula": "Ga8N8Ti4C3", "cell_A": [[3.181, 0.0, 0.0], [-1.591, 2.755, 0.0], [-0.003, -0.003, 30.104]], "atoms_x_y_z_A": "Ti 0.01 0.00 -4.98; C 1.60 0.92 -3.59; Ti 0.01 1.84 -2.66; N 0.01 1.83 -0.64; Ga -1.58 2.75 0.00; N -1.59 2.75 1.95; Ga 1.60 0.92 2.60; N 1.60 0.92 4.54; Ga -1.58 2.75 5.19; N -1.58 2.75 7.13; Ga 1.60 0.92 7.77; N 1.60 0.92 9.71; Ga 0.01 0.00 10.36; N 0.01 0.00 12.30; Ga 1.60 0.92 12.95; N 1.60 0.92 14.89; Ga 0.00 0.00 15.57; Ga -1.59 2.75 18.04; N 1.60 0.92 19.03; Ti 0.00 1.85 20.45; C 0.00 0.00 21.50; Ti 1.60 0.92 22.80; C 0.00 1.84 23.99"}}, "notes_on_the_results": {"doubts": ["In this stack, in r²SCAN+rVV10 a band edge at a face is within 0.3 eV of the Fermi level or past it, so carriers may spill into the film and screen it more than they would with the true gap."]}, "run_times": ["r²SCAN+rVV10 relaxation of the film's bulk crystal in VASP (4 atoms): 376 s on 32 vCPUs (AMD EPYC).", "r²SCAN+rVV10, PBEsol, LDA, RPBE, TASK band edges of the film's bulk crystal in VASP (4 atoms): 32 s on 32 vCPUs (AMD EPYC).", "HSE06 band edges of the film's bulk crystal in VASP (4 atoms): 191 s on 32 vCPUs (AMD EPYC).", "r²SCAN+rVV10 Berry phases and PBEsol optical permittivity of the film's bulk crystal in VASP (4 atoms): 230 s on 32 vCPUs (AMD EPYC).", "r²SCAN+rVV10 relaxation of an electrode's bulk crystal in VASP (8 atoms): 642 s on 16 vCPUs (AMD EPYC).", "search for an interface's structure with the learned potential PET-MAD, 2 runs (15 atoms): 67 to 68 s each on 32 vCPUs (AMD EPYC, Intel Xeon).", "first relaxation of a capacitor with the learned potential PET-MAD (23 atoms): 14 s on 8 vCPUs (AMD EPYC).", "r²SCAN+rVV10 relaxation of a capacitor in VASP, with steps from PET-MAD (23 atoms): 569 s on 32 vCPUs (Intel Xeon).", "r²SCAN+rVV10 single point of a capacitor in VASP, with Bader charges by critic2 (23 atoms): 220 s on 32 vCPUs (AMD EPYC).", "PBEsol, LDA, RPBE single points of a capacitor in VASP (23 atoms): 99 s on 32 vCPUs (AMD EPYC).", "PBEsol single point of a capacitor in VASP (23 atoms): 193 s on 32 vCPUs (AMD EPYC).", "r²SCAN+rVV10 single point of a capacitor with spin in VASP (23 atoms): 325 s on 32 vCPUs (AMD EPYC).", "single points of a capacitor in VASP, with no result: 318 s on 32 vCPUs (AMD EPYC).", "r²SCAN+rVV10 band edges and Berry phase of a crystal that repeats the film's middle in VASP (4 atoms): 36 s on 32 vCPUs (AMD EPYC)."]}